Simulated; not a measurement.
{"formula": "BaIrInSn", "space_group": "R3m", "property": "orbital make-up of the electronic states", "method": {"name": "r²SCAN, with Löwdin's projections of the states", "program": "our DFT code", "known_error": "In our tests on 61 crystals, our DFT code and VASP agreed within 0.05 eV on a centre and 1 point on a share nine times in ten, but another choice of orbitals often changes a share by 10 to 60% of itself, and typically moves a centre by 0.1 eV, or by 0.3 for an early metal's d and 0.7 for a metal's p."}, "notes": ["Our DFT code projects the states on free atoms' orbitals, made orthogonal by Löwdin's method, and our own script averages over energy, so counts and shares are approximate.", "A shell's centre is the mean energy of the middle 80% of its filled states, over all its element's atoms, and its marks are the means around their 10% and 90% points. Its count includes its share of the bonds, so a formally empty shell has one too.", "Energies are from the Fermi level, and states are counted down to −12 eV, or −17 for Ba 5p, In 5s, In 5p, Sn 5s and Sn 5p. A shell may have gaps between its marks, so its centre is a mean and needn't be a level. Weight in a distant band can pull a mark far out, and the centre too.", "Densities of states are of both spins, and are converged to about 5%, except beside narrow peaks and in dips. Those at the Fermi level are averaged over about 0.1 eV, so beside a steep edge they take in its tail.", "The rest of the states lies in shells that aren't named, such as most elements' outer s, or in no orbital, as between the atoms. Most metals' empty p shells aren't projected on, so their neighbours' counts and shares take in part of that weight.", "The empty d shell of Ba is projected on for the shares, and not for the counts.", "The d shell of Ba is wide enough to take in part of the neighbours' states, so its weight at the Fermi level can be too high.", "These states are calculated without spin–orbit coupling, which would split Ba 5p, In 5p, Ir 5d and Sn 5p."], "structure": {"cell": {"a": 4.606, "c": 18.535}, "sites": [["Ba", "3a", 0, 0, 0], ["Ir", "3a", 0, 0, 0.1793], ["In", "3a", 0, 0, 0.7954], ["Sn", "3a", 0, 0, 0.5439]], "relaxed_in": "r²SCAN", "starting_structure": "a calculated one from the Alexandria database"}, "values": {"filled_shells": {"Ba 5p": {"electrons_per_atom": 5.9, "centre_eV": -13.78, "lower_mark_eV": -14.0, "upper_mark_eV": -13.5}, "Ir 5d": {"electrons_per_atom": 8.3, "centre_eV": -2.16, "lower_mark_eV": -3.9, "upper_mark_eV": -1.0}, "In 5s": {"electrons_per_atom": 1.3, "centre_eV": -5.43, "lower_mark_eV": -8.7, "upper_mark_eV": -1.8}, "In 5p": {"electrons_per_atom": 2.3, "centre_eV": -2.73, "lower_mark_eV": -8.5, "upper_mark_eV": -0.4}, "Sn 5s": {"electrons_per_atom": 1.4, "centre_eV": -7.55, "lower_mark_eV": -9.3, "upper_mark_eV": -3.2}, "Sn 5p": {"electrons_per_atom": 2.9, "centre_eV": -2.97, "lower_mark_eV": -6.6, "upper_mark_eV": -0.5}}, "states_at_the_fermi_level_per_eV_per_atom": 0.57, "mean_states_per_eV_per_atom_in_ranges_from_the_fermi_level": {"−1.5 to 0 eV": 0.64, "−0.3 to 0 eV": 0.63, "0 to 0.3 eV": 0.56, "0 to 1.5 eV": 0.53}, "shares_at_the_fermi_level_percent": {"Ir 5d": 28, "Ba 5d": 22, "In 5p": 20, "Sn 5p": 20, "Sn 5s": 2, "In 5s": 2, "the rest": 6}, "states_at_the_fermi_level_per_eV_per_atom_of_its_element": {"Ba 5d": 0.51, "Ir 5d": 0.64, "In 5s": 0.036, "In 5p": 0.46, "Sn 5s": 0.044, "Sn 5p": 0.45}}, "ground_state": {"method": "r²SCAN", "program": "our DFT code", "energy_above_hull_meV_per_atom": 90, "magnetic_order": "none"}, "notes_on_the_results": {"notes": ["Within 1.5 eV of the Fermi level the density of states, per eV and atom and averaged over about 0.1 eV, is highest (1.00) at −1.25 eV. Within 1.5 eV of the Fermi level it is lowest (0.27) at +0.75 eV."]}, "run_times": {"this_property": ["Our DFT code, r²SCAN single point with density of states, 2 runs (4 atoms, 9×9×9 k-mesh, 17×17×17 k-mesh for the density of states): 31 to 42 s each on 16 vCPUs (Intel Xeon).", "Of these, the runs added for the analysis of the shells (methods run: r²SCAN) used 8.3 vCPU-minutes.", "Of these, the runs added for the analysis of the Fermi level (methods run: r²SCAN) used 11 vCPU-minutes.", "A calculation may also rest on runs that weren't added for it."]}}